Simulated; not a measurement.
{"formula": "Nd2W3O12", "space_group": "C2/c", "property": "effective masses", "method": {"name": "r²SCAN without spin–orbit coupling or phonons, as the bare bands' conductivity masses, averaged over each edge's carriers at 300 K", "program": "Our DFT code and BoltzTraP2 26.3.1"}, "notes": ["A carrier's mass is the harmonic mean over directions.", "The distance to the next band is the least at one k-point, among the states within 0.1 eV of the edge.", "Spin–orbit coupling on its heavy atoms can change the masses markedly.", "Real 4f levels, which are left out, can lie within the gap, and then take the place of a band edge.", "Coordinates of k are in the reciprocal axes of the conventional cell.", "The remaining notes are on the crystal's structure and ground state.", "Nd is calculated as trivalent, with its 4f electrons held in the core, so their moment and levels are left out. Its PAW file is pslibrary's, regenerated with an added f projector that was set by agreement with VASP.", "The gap in r²SCAN is usually too narrow, but the 4f levels that are left out, above all Pr's and Tb's, can really lie inside a wide gap, and make the real one narrower still.", "The ground state's values with spin–orbit coupling are our DFT code's without it, plus the changes that VASP finds in r²SCAN, since our DFT code can't add it with our PAW files that hold 4f electrons in the core."], "caution": "Some of these results are doubtful; see the notes after them.", "values": {"electron_mass_mₑ": 2.0, "electron_masses_by_direction_mₑ": {"at 13° from [10−1]": 1.4, "along b": 2.2, "at 11° from [101]": 2.7}, "electron_density_of_states_mass_mₑ": 1.9, "effective_density_of_conduction_states_at_300_K_per_cm3": 6.7e+19, "conduction_bottom_at": "Γ", "distance_to_the_next_conduction_band_eV": 0.12, "hole_mass_mₑ": 6.3, "hole_masses_by_direction_mₑ": {"at 4° from [101]": 4.8, "along b": 5.3, "at 19° from [10−1]": 13}, "hole_density_of_states_mass_mₑ": 6.1, "effective_density_of_valence_states_at_300_K_per_cm3": 3.8e+20, "valence_top_at": "zone-boundary point k = (0, 1, 0)", "distance_to_the_next_valence_band_eV": 0.0}, "structure": {"cell": {"a": 7.797, "b": 11.645, "c": 11.599, "beta": 109.7}, "sites": [["Nd", "8f", 0.1795, 0.1265, 0.0943], ["W", "4e", 0, 0.8822, 0.25], ["W", "8f", 0.1555, 0.3556, 0.5489], ["O", "8f", 0.0122, 0.0406, 0.888], ["O", "8f", 0.0696, 0.2993, 0.9605], ["O", "8f", 0.1155, 0.2129, 0.4245], ["O", "8f", 0.1383, 0.4641, 0.4414], ["O", "8f", 0.1935, 0.2058, 0.7807], ["O", "8f", 0.2221, 0.4261, 0.6938]], "relaxed_in": "r²SCAN", "starting_structure": "a measured one from the Crystallography Open Database"}, "ground_state": {"method": "r²SCAN", "program": "our DFT code", "energy_above_hull_meV_per_atom": 0, "magnetic_order_without_4f_moments": "none"}, "notes_on_the_results": {"on_the_method": {"known_error": "We have no test on bands as narrow as its holes', whose masses depend strongly on the functional, and whose real carriers often hop as small polarons."}}, "run_times": {"this_property": ["Our DFT code, r²SCAN single point with band energies, 6 runs (34 atoms, 18 k-points): from 19 s (bands at 42 k-points) to 65 s (bands at 288 k-points) on 16 vCPUs (AMD EPYC), summing to 4.3 min.", "BoltzTraP2, band interpolation and Boltzmann transport (34 atoms, 14 bands, 505 irreducible k-points): 25 s on 4 vCPUs (Intel Xeon).", "Together these used 71 vCPU-minutes."]}}